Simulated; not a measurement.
{"formula": "EuS", "space_group": "Fm-3m", "property": "sound speeds, the Debye temperature, and rough estimates of the thermal conductivity", "method": {"name": "Christoffel's equation for sound, starting from the crystal as relaxed in optB86b-vdW", "program": "VASP 6.6.1", "run_in": "optB86b-vdW", "by_quantity": ["Debye temperature, longitudinal speed of sound, transverse speed of sound: optB86b-vdW, from the elastic constants"], "in_general": "The elastic constants, from strained cells in the ground state's own method, give the speeds and the Debye temperature. Cahill's model gives the conductivity of a glass, and Slack's formula a rough one for the crystal, with no scattering calculated and the anharmonicity guessed from Poisson's ratio. In our test on 51 measured crystals, with r²SCAN's elastic constants, Slack's was typically off by a factor of 2.6, either way. The ground state's own program gives the stresses. Our own scripts fit the elastic constants to them, and apply the published formulas.", "caveats": ["The ground state's runs didn't search the filling of the open d or f shell, so a state of lower energy, perhaps with a gap, may have been missed."]}, "values": {"longitudinal_sound_speed_of_a_polycrystal_in_km/s": 4.27, "shear_sound_speed_of_a_polycrystal_in_km/s": 2.59, "Debye_mean_of_the_sound_speeds_in_km/s": 2.79, "highest_sound_speed_in_any_direction_in_km/s": 5.0, "lowest_sound_speed_in_any_direction_in_km/s": 2.13, "acoustic_impedance_of_a_polycrystal_in_MRayl": 26.9, "Debye_temperature_from_the_elastic_constants_in_K": 287, "least_lattice_thermal_conductivity_at_300_K_by_Cahill's_model_in_W/(m_K)": 0.59, "lattice_thermal_conductivity_at_300_K_by_Slack's_formula_in_W/(m_K)": null}, "structure": {"cell": {"a": 5.787}, "sites": [["Eu", "4a", 0, 0, 0], ["S", "4b", 0.5, 0.5, 0.5]], "relaxed_in": "optB86b-vdW", "starting_structure": "a measured one from the Crystallography Open Database"}, "notes_on_the_results": {"notes": ["Sound, from the elastic constants by VASP's optB86b-vdW: in a polycrystal 4.27 km/s lengthwise and 2.59 in shear, from a bulk modulus of 58.5 GPa, a shear modulus of 42.4 GPa and a density of 6.31 g/cm³. Its acoustic impedance is 26.9 MRayl.", "The three waves' speeds in km/s are 5.00, 2.13 and 2.13 along a. Over all directions they range from 2.13 to 5.00.", "Debye temperature: 287 K, from a mean speed of 2.79 km/s, which is over the single crystal's directions and weights the slowest waves most.", "Cahill's model gives 0.59 W/(m K) at 300 K for the conductivity that its lattice would have as a glass, which is roughly the least that it could have.", "In optB86b-vdW it is a metal, whose electrons carry and scatter heat, so Slack's estimate is left out."]}, "run_times": {"this_calculation": ["The learned potential PET-OMat, finite-difference Hessian to precondition DFT's relaxation, 3 runs (2 atoms): 1 s each on 4 vCPUs (AMD EPYC), summing to 3 s.", "VASP, optB86b-vdW relaxation in a fixed cell for the elastic constants, 3 runs (2 atoms, 20×20×20 k-mesh, spin-polarised, 1 step): 98 s to 7.0 min each on 16 vCPUs, summing to 13 min.", "Together these used 3.5 vCPU-hours."]}}